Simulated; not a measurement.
{"series": "XPS lines: OH, at the dangling bond that H127 leaves in a stack of SiO₂ on Si(110), and in stacks of the same bonding, by the channel's share of Ge", "what_changes": "the channel's share of Ge. The atom with the hole differs too, as each member says", "about": "These values are gathered from the members' own records, and the series may have further members that aren't given here. A pair of members is compared in the methods that have both. The methods disagree on it if two put it in opposite orders, each by more than any stated margin, and it's otherwise too close to tell if one is within that margin. Signs are counted likewise. A percentage is null where the mean size is within the margin. Agreement between methods doesn't show that they're right.", "quantities": [{"quantity": "the change that the defect makes in an atom's O 1s binding energy, in eV, with the defect in charge 0", "methods_and_checks": [{"for": ["0%: a dangling bond on Si, backed by three O, with OH (built at H127), 4.5 Å into the amorphous SiO₂ from interface 2: O164, 2.7 Å from the defect's centre, with bonds to two Si"], "about": "XPS binding energies by ΔSCF in VASP 6.6.1, with plane waves to 420 eV and PAW potentials, in the screened hybrid HSE06, the meta-GGA r²SCAN and the GGA PBEsol, each self-consistent. A binding energy is the total energy with one core electron taken from one atom, less the ground state's, with the atoms held. The valence electrons relax about the hole. The hole is spherical and has no spin, and the other core electrons are frozen, so there are no multiplets, spin–orbit splittings, satellites or widths. The structures were relaxed beforehand in our DFT code's HSE06. The runs have the one k-point (¼, ¼, ¼). The electron leaves the cell, and the hole's periodic images are removed by this study's own solution of Komsa and Pasquarello's model, with the layers' calculated optical permittivities. That leaves a lone hole at its nearest interface, with the thick layer on each side going on for ever, and with any layer of under 8.5 Å between them as it is. No layer has free carriers. The defect has the lowest form that a search found near its site, from starts that were built by rule or proposed by learned potentials. It's named as it was built, and its bonds show what it became. Only a few of the added and near atoms have a hole. Most near ones were picked for a bond to an added atom or for the largest change of their potential in our DFT code, so they aren't typical. Each charge has the spin that a search for lower electronic states found in our DFT code, and keeps it with the hole. Of the charges that stayed at the defect, those given are up to three that HSE06 has lowest as the Fermi level crosses the gap of Si, with the one at its top, and the neutral one of a bare O vacancy. None under −4 was tried, and those over +4 only for some impurities and added protons. The defect's own images are removed by that model too, with static permittivities, and its cell is lined up with the clean stack at the far atoms. Each binding energy is calculated as a difference from the same line in a gas, and put on an absolute scale by the measured O 1s at 539.9 eV in H₂O (as given in Huang, J. Chem. Theory Comput., 20, 7990, 2024). A shift uses no measured value. The valence edge of Si is its bulk's, at the layer's middle in the clean stack, in each functional's own bands, and a crystal's includes spin–orbit coupling. Its distance from this cell's last filled level is our DFT code's, with r²SCAN's for PBEsol. A measurement from the Fermi level is higher by that level's height over the edge. Against measurements, this study's HSE06 values (r²SCAN's at metals) were off on average by 0.32 eV (28.4%) in 55 shifts of atoms at interfaces or defects (with the right sign in 50 of the 51 of 0.3 eV or more), 0.33 eV (12.1%) in 16 shifts between layers (with the right sign in 16 of the 16 of 0.3 eV or more) and 0.42 eV (42% of a typical shift of 1 eV) in 38 lines counted from another element's or from a metal's Fermi level. Our marks are 25% with nine right signs in ten for each of the first two groups, and 0.5 eV for the third. By those, the first misses. Without GeO₂'s values, whose miss led us to change Ge's PAW file, the first group was 0.29 eV (26.6%) off, and the first misses. 49 more measured values have no calculated one. A measured peak's assignment to a bonding is itself often inferred, and some were measured on another shell, as Ga's and Ge's 3d. Of the shifts in the first two groups, O's 12 were 0.50 eV (32.1%) off. As a test of the frozen core, HSE06's shifts between gas molecules were set against all-electron ΔSCF in PySCF: O 1s was, on average over 15 shifts, 0.02 eV (1%) off. Each value is one atom's, in one small model, and atoms of one bonding differ by a few tenths of an eV in a glass. The core is frozen but for the hole."}, {"for": ["25%: a dangling bond on Si, backed by three O, with OH (built at H127), 4.5 Å into the amorphous SiO₂ from interface 2: O164, 2.7 Å from the defect's centre, with bonds to two Si"], "about": "XPS binding energies by ΔSCF in VASP 6.6.1, with plane waves to 420 eV and PAW potentials, in the screened hybrid HSE06, the meta-GGA r²SCAN and the GGA PBEsol, each self-consistent. A binding energy is the total energy with one core electron taken from one atom, less the ground state's, with the atoms held. The valence electrons relax about the hole. The hole is spherical and has no spin, and the other core electrons are frozen, so there are no multiplets, spin–orbit splittings, satellites or widths. The structures were relaxed beforehand in our DFT code's HSE06. The runs have the one k-point (¼, ¼, ¼). The electron leaves the cell, and the hole's periodic images are removed by this study's own solution of Komsa and Pasquarello's model, with the layers' calculated optical permittivities. That leaves a lone hole at its nearest interface, with the thick layer on each side going on for ever, and with any layer of under 8.5 Å between them as it is. No layer has free carriers. The defect has the lowest form that a search found near its site, from starts that were built by rule or proposed by learned potentials. It's named as it was built, and its bonds show what it became. Only a few of the added and near atoms have a hole. Most near ones were picked for a bond to an added atom or for the largest change of their potential in our DFT code, so they aren't typical. Each charge has the spin that a search for lower electronic states found in our DFT code, and keeps it with the hole. Of the charges that stayed at the defect, those given are up to three that HSE06 has lowest as the Fermi level crosses the gap of Si₀.₇₅Ge₀.₂₅, with the one at its top, and the neutral one of a bare O vacancy. None under −4 was tried, and those over +4 only for some impurities and added protons. The defect's own images are removed by that model too, with static permittivities, and its cell is lined up with the clean stack at the far atoms. Each binding energy is calculated as a difference from the same line in a gas, and put on an absolute scale by the measured O 1s at 539.9 eV in H₂O (as given in Huang, J. Chem. Theory Comput., 20, 7990, 2024). A shift uses no measured value. The valence edge of Si₀.₇₅Ge₀.₂₅ is its bulk's, at the layer's middle in the clean stack, in each functional's own bands, and a crystal's includes spin–orbit coupling. Its distance from this cell's last filled level is our DFT code's, with r²SCAN's for PBEsol. A measurement from the Fermi level is higher by that level's height over the edge. Against measurements, this study's HSE06 values (r²SCAN's at metals) were off on average by 0.32 eV (28.4%) in 55 shifts of atoms at interfaces or defects (with the right sign in 50 of the 51 of 0.3 eV or more), 0.33 eV (12.1%) in 16 shifts between layers (with the right sign in 16 of the 16 of 0.3 eV or more) and 0.42 eV (42% of a typical shift of 1 eV) in 38 lines counted from another element's or from a metal's Fermi level. Our marks are 25% with nine right signs in ten for each of the first two groups, and 0.5 eV for the third. By those, the first misses. Without GeO₂'s values, whose miss led us to change Ge's PAW file, the first group was 0.29 eV (26.6%) off, and the first misses. 49 more measured values have no calculated one. A measured peak's assignment to a bonding is itself often inferred, and some were measured on another shell, as Ga's and Ge's 3d. Of the shifts in the first two groups, O's 12 were 0.50 eV (32.1%) off. As a test of the frozen core, HSE06's shifts between gas molecules were set against all-electron ΔSCF in PySCF: O 1s was, on average over 15 shifts, 0.02 eV (1%) off. Each value is one atom's, in one small model, and atoms of one bonding differ by a few tenths of an eV in a glass. The core is frozen but for the hole."}], "members": [{"member": "0%: a dangling bond on Si, backed by three O, with OH (built at H127), 4.5 Å into the amorphous SiO₂ from interface 2: O164, 2.7 Å from the defect's centre, with bonds to two Si", "HSE06": 0.36, "r²SCAN": 0.36, "PBEsol": 0.37}, {"member": "25%: a dangling bond on Si, backed by three O, with OH (built at H127), 4.5 Å into the amorphous SiO₂ from interface 2: O164, 2.7 Å from the defect's centre, with bonds to two Si", "HSE06": 0.35, "r²SCAN": 0.36, "PBEsol": 0.36}], "agreement": {"margin": 0.1, "all methods": {"on_each_member's_sign": {"agree": 2, "disagree": 0}, "on_each_pair's_order": {"agree": 0, "disagree": 0, "too_close_to_tell": 1}}, "r²SCAN against HSE06": {"on_each_member's_sign": {"agree": 2, "disagree": 0}, "on_each_pair's_order": {"agree": 0, "disagree": 0, "too_close_to_tell": 1}, "mean_difference": 0.005, "mean_absolute_difference_as_percent_of_the_mean_size": 1.4, "mean_absolute_difference_in_changes_between_members_as_percent_of_their_mean_size": null}, "PBEsol against HSE06": {"on_each_member's_sign": {"agree": 2, "disagree": 0}, "on_each_pair's_order": {"agree": 0, "disagree": 0, "too_close_to_tell": 1}, "mean_difference": 0.01, "mean_absolute_difference_as_percent_of_the_mean_size": 2.8, "mean_absolute_difference_in_changes_between_members_as_percent_of_their_mean_size": null}}}, {"quantity": "the added atom's O 1s binding energy from the valence edge of the first layer, in eV, with the defect in charge 0", "methods_and_checks": [{"for": ["0%: a dangling bond on Si, backed by three O, with OH (built at H127), 4.5 Å into the amorphous SiO₂ from interface 2: O232, added, with bonds to one H and one Si"], "about": "XPS binding energies by ΔSCF in VASP 6.6.1, with plane waves to 420 eV and PAW potentials, in the screened hybrid HSE06, the meta-GGA r²SCAN and the GGA PBEsol, each self-consistent. A binding energy is the total energy with one core electron taken from one atom, less the ground state's, with the atoms held. The valence electrons relax about the hole. The hole is spherical and has no spin, and the other core electrons are frozen, so there are no multiplets, spin–orbit splittings, satellites or widths. The structures were relaxed beforehand in our DFT code's HSE06. The runs have the one k-point (¼, ¼, ¼). The electron leaves the cell, and the hole's periodic images are removed by this study's own solution of Komsa and Pasquarello's model, with the layers' calculated optical permittivities. That leaves a lone hole at its nearest interface, with the thick layer on each side going on for ever, and with any layer of under 8.5 Å between them as it is. No layer has free carriers. The defect has the lowest form that a search found near its site, from starts that were built by rule or proposed by learned potentials. It's named as it was built, and its bonds show what it became. Only a few of the added and near atoms have a hole. Most near ones were picked for a bond to an added atom or for the largest change of their potential in our DFT code, so they aren't typical. Each charge has the spin that a search for lower electronic states found in our DFT code, and keeps it with the hole. Of the charges that stayed at the defect, those given are up to three that HSE06 has lowest as the Fermi level crosses the gap of Si, with the one at its top, and the neutral one of a bare O vacancy. None under −4 was tried, and those over +4 only for some impurities and added protons. The defect's own images are removed by that model too, with static permittivities, and its cell is lined up with the clean stack at the far atoms. Each binding energy is calculated as a difference from the same line in a gas, and put on an absolute scale by the measured O 1s at 539.9 eV in H₂O (as given in Huang, J. Chem. Theory Comput., 20, 7990, 2024). A shift uses no measured value. The valence edge of Si is its bulk's, at the layer's middle in the clean stack, in each functional's own bands, and a crystal's includes spin–orbit coupling. Its distance from this cell's last filled level is our DFT code's, with r²SCAN's for PBEsol. A measurement from the Fermi level is higher by that level's height over the edge. Against measurements, this study's HSE06 values (r²SCAN's at metals) were off on average by 0.32 eV (28.4%) in 55 shifts of atoms at interfaces or defects (with the right sign in 50 of the 51 of 0.3 eV or more), 0.33 eV (12.1%) in 16 shifts between layers (with the right sign in 16 of the 16 of 0.3 eV or more) and 0.42 eV (42% of a typical shift of 1 eV) in 38 lines counted from another element's or from a metal's Fermi level. Our marks are 25% with nine right signs in ten for each of the first two groups, and 0.5 eV for the third. By those, the first misses. Without GeO₂'s values, whose miss led us to change Ge's PAW file, the first group was 0.29 eV (26.6%) off, and the first misses. 49 more measured values have no calculated one. A measured peak's assignment to a bonding is itself often inferred, and some were measured on another shell, as Ga's and Ge's 3d. Of the shifts in the first two groups, O's 12 were 0.50 eV (32.1%) off. As a test of the frozen core, HSE06's shifts between gas molecules were set against all-electron ΔSCF in PySCF: O 1s was, on average over 15 shifts, 0.02 eV (1%) off. Each value is one atom's, in one small model, and atoms of one bonding differ by a few tenths of an eV in a glass. The core is frozen but for the hole."}, {"for": ["25%: a dangling bond on Si, backed by three O, with OH (built at H127), 4.5 Å into the amorphous SiO₂ from interface 2: O232, added, with bonds to one H and one Si"], "about": "XPS binding energies by ΔSCF in VASP 6.6.1, with plane waves to 420 eV and PAW potentials, in the screened hybrid HSE06, the meta-GGA r²SCAN and the GGA PBEsol, each self-consistent. A binding energy is the total energy with one core electron taken from one atom, less the ground state's, with the atoms held. The valence electrons relax about the hole. The hole is spherical and has no spin, and the other core electrons are frozen, so there are no multiplets, spin–orbit splittings, satellites or widths. The structures were relaxed beforehand in our DFT code's HSE06. The runs have the one k-point (¼, ¼, ¼). The electron leaves the cell, and the hole's periodic images are removed by this study's own solution of Komsa and Pasquarello's model, with the layers' calculated optical permittivities. That leaves a lone hole at its nearest interface, with the thick layer on each side going on for ever, and with any layer of under 8.5 Å between them as it is. No layer has free carriers. The defect has the lowest form that a search found near its site, from starts that were built by rule or proposed by learned potentials. It's named as it was built, and its bonds show what it became. Only a few of the added and near atoms have a hole. Most near ones were picked for a bond to an added atom or for the largest change of their potential in our DFT code, so they aren't typical. Each charge has the spin that a search for lower electronic states found in our DFT code, and keeps it with the hole. Of the charges that stayed at the defect, those given are up to three that HSE06 has lowest as the Fermi level crosses the gap of Si₀.₇₅Ge₀.₂₅, with the one at its top, and the neutral one of a bare O vacancy. None under −4 was tried, and those over +4 only for some impurities and added protons. The defect's own images are removed by that model too, with static permittivities, and its cell is lined up with the clean stack at the far atoms. Each binding energy is calculated as a difference from the same line in a gas, and put on an absolute scale by the measured O 1s at 539.9 eV in H₂O (as given in Huang, J. Chem. Theory Comput., 20, 7990, 2024). A shift uses no measured value. The valence edge of Si₀.₇₅Ge₀.₂₅ is its bulk's, at the layer's middle in the clean stack, in each functional's own bands, and a crystal's includes spin–orbit coupling. Its distance from this cell's last filled level is our DFT code's, with r²SCAN's for PBEsol. A measurement from the Fermi level is higher by that level's height over the edge. Against measurements, this study's HSE06 values (r²SCAN's at metals) were off on average by 0.32 eV (28.4%) in 55 shifts of atoms at interfaces or defects (with the right sign in 50 of the 51 of 0.3 eV or more), 0.33 eV (12.1%) in 16 shifts between layers (with the right sign in 16 of the 16 of 0.3 eV or more) and 0.42 eV (42% of a typical shift of 1 eV) in 38 lines counted from another element's or from a metal's Fermi level. Our marks are 25% with nine right signs in ten for each of the first two groups, and 0.5 eV for the third. By those, the first misses. Without GeO₂'s values, whose miss led us to change Ge's PAW file, the first group was 0.29 eV (26.6%) off, and the first misses. 49 more measured values have no calculated one. A measured peak's assignment to a bonding is itself often inferred, and some were measured on another shell, as Ga's and Ge's 3d. Of the shifts in the first two groups, O's 12 were 0.50 eV (32.1%) off. As a test of the frozen core, HSE06's shifts between gas molecules were set against all-electron ΔSCF in PySCF: O 1s was, on average over 15 shifts, 0.02 eV (1%) off. Each value is one atom's, in one small model, and atoms of one bonding differ by a few tenths of an eV in a glass. The core is frozen but for the hole."}], "members": [{"member": "0%: a dangling bond on Si, backed by three O, with OH (built at H127), 4.5 Å into the amorphous SiO₂ from interface 2: O232, added, with bonds to one H and one Si", "HSE06": 531.67, "r²SCAN": 532.0, "PBEsol": 532.12}, {"member": "25%: a dangling bond on Si, backed by three O, with OH (built at H127), 4.5 Å into the amorphous SiO₂ from interface 2: O232, added, with bonds to one H and one Si", "HSE06": 531.95, "r²SCAN": 532.25, "PBEsol": 532.36}], "agreement": {"margin": 0.1, "all methods": {"on_each_member's_sign": {"agree": 2, "disagree": 0}, "on_each_pair's_order": {"agree": 1, "disagree": 0}}, "r²SCAN against HSE06": {"on_each_member's_sign": {"agree": 2, "disagree": 0}, "on_each_pair's_order": {"agree": 1, "disagree": 0}, "mean_difference": 0.315, "mean_absolute_difference_as_percent_of_the_mean_size": 0.1, "mean_absolute_difference_in_changes_between_members_as_percent_of_their_mean_size": 10.7}, "PBEsol against HSE06": {"on_each_member's_sign": {"agree": 2, "disagree": 0}, "on_each_pair's_order": {"agree": 1, "disagree": 0}, "mean_difference": 0.43, "mean_absolute_difference_as_percent_of_the_mean_size": 0.1, "mean_absolute_difference_in_changes_between_members_as_percent_of_their_mean_size": 14.3}}}, {"quantity": "the change that the defect makes in an atom's Si 2p binding energy, in eV, with the defect in charge 0", "methods_and_checks": [{"for": ["0%: a dangling bond on Si, backed by three O, with OH (built at H127), 4.5 Å into the amorphous SiO₂ from interface 2: Si126, bonded to the added O, with bonds to four O"], "about": "XPS binding energies by ΔSCF in VASP 6.6.1, with plane waves to 420 eV and PAW potentials, in the screened hybrid HSE06, the meta-GGA r²SCAN and the GGA PBEsol, each self-consistent. A binding energy is the total energy with one core electron taken from one atom, less the ground state's, with the atoms held. The valence electrons relax about the hole. The hole is spherical and has no spin, and the other core electrons are frozen, so there are no multiplets, spin–orbit splittings, satellites or widths. The structures were relaxed beforehand in our DFT code's HSE06. The runs have the one k-point (¼, ¼, ¼). The electron leaves the cell, and the hole's periodic images are removed by this study's own solution of Komsa and Pasquarello's model, with the layers' calculated optical permittivities. That leaves a lone hole at its nearest interface, with the thick layer on each side going on for ever, and with any layer of under 8.5 Å between them as it is. No layer has free carriers. The defect has the lowest form that a search found near its site, from starts that were built by rule or proposed by learned potentials. It's named as it was built, and its bonds show what it became. Only a few of the added and near atoms have a hole. Most near ones were picked for a bond to an added atom or for the largest change of their potential in our DFT code, so they aren't typical. Each charge has the spin that a search for lower electronic states found in our DFT code, and keeps it with the hole. Of the charges that stayed at the defect, those given are up to three that HSE06 has lowest as the Fermi level crosses the gap of Si, with the one at its top, and the neutral one of a bare O vacancy. None under −4 was tried, and those over +4 only for some impurities and added protons. The defect's own images are removed by that model too, with static permittivities, and its cell is lined up with the clean stack at the far atoms. Each binding energy is calculated as a difference from the same line in a gas, and put on an absolute scale by the measured Si 2p at 107.3 eV in SiH₄ (as given in Ozaki, arXiv:1607.05544, 2016). A shift uses no measured value. The valence edge of Si is its bulk's, at the layer's middle in the clean stack, in each functional's own bands, and a crystal's includes spin–orbit coupling. Its distance from this cell's last filled level is our DFT code's, with r²SCAN's for PBEsol. A measurement from the Fermi level is higher by that level's height over the edge. Against measurements, this study's HSE06 values (r²SCAN's at metals) were off on average by 0.32 eV (28.4%) in 55 shifts of atoms at interfaces or defects (with the right sign in 50 of the 51 of 0.3 eV or more), 0.33 eV (12.1%) in 16 shifts between layers (with the right sign in 16 of the 16 of 0.3 eV or more) and 0.42 eV (42% of a typical shift of 1 eV) in 38 lines counted from another element's or from a metal's Fermi level. Our marks are 25% with nine right signs in ten for each of the first two groups, and 0.5 eV for the third. By those, the first misses. Without GeO₂'s values, whose miss led us to change Ge's PAW file, the first group was 0.29 eV (26.6%) off, and the first misses. 49 more measured values have no calculated one. A measured peak's assignment to a bonding is itself often inferred, and some were measured on another shell, as Ga's and Ge's 3d. Of the shifts in the first two groups, Si's 36 were 0.20 eV (10.8%) off. As a test of the frozen core, HSE06's shifts between gas molecules were set against all-electron ΔSCF in PySCF: Si 2p was, on average over 5 shifts, 0.26 eV (12%) too large. Each value is one atom's, in one small model, and atoms of one bonding differ by a few tenths of an eV in a glass. The core is frozen but for the hole."}, {"for": ["25%: a dangling bond on Si, backed by three O, with OH (built at H127), 4.5 Å into the amorphous SiO₂ from interface 2: Si126, bonded to the added O, with bonds to four O"], "about": "XPS binding energies by ΔSCF in VASP 6.6.1, with plane waves to 420 eV and PAW potentials, in the screened hybrid HSE06, the meta-GGA r²SCAN and the GGA PBEsol, each self-consistent. A binding energy is the total energy with one core electron taken from one atom, less the ground state's, with the atoms held. The valence electrons relax about the hole. The hole is spherical and has no spin, and the other core electrons are frozen, so there are no multiplets, spin–orbit splittings, satellites or widths. The structures were relaxed beforehand in our DFT code's HSE06. The runs have the one k-point (¼, ¼, ¼). The electron leaves the cell, and the hole's periodic images are removed by this study's own solution of Komsa and Pasquarello's model, with the layers' calculated optical permittivities. That leaves a lone hole at its nearest interface, with the thick layer on each side going on for ever, and with any layer of under 8.5 Å between them as it is. No layer has free carriers. The defect has the lowest form that a search found near its site, from starts that were built by rule or proposed by learned potentials. It's named as it was built, and its bonds show what it became. Only a few of the added and near atoms have a hole. Most near ones were picked for a bond to an added atom or for the largest change of their potential in our DFT code, so they aren't typical. Each charge has the spin that a search for lower electronic states found in our DFT code, and keeps it with the hole. Of the charges that stayed at the defect, those given are up to three that HSE06 has lowest as the Fermi level crosses the gap of Si₀.₇₅Ge₀.₂₅, with the one at its top, and the neutral one of a bare O vacancy. None under −4 was tried, and those over +4 only for some impurities and added protons. The defect's own images are removed by that model too, with static permittivities, and its cell is lined up with the clean stack at the far atoms. Each binding energy is calculated as a difference from the same line in a gas, and put on an absolute scale by the measured Si 2p at 107.3 eV in SiH₄ (as given in Ozaki, arXiv:1607.05544, 2016). A shift uses no measured value. The valence edge of Si₀.₇₅Ge₀.₂₅ is its bulk's, at the layer's middle in the clean stack, in each functional's own bands, and a crystal's includes spin–orbit coupling. Its distance from this cell's last filled level is our DFT code's, with r²SCAN's for PBEsol. A measurement from the Fermi level is higher by that level's height over the edge. Against measurements, this study's HSE06 values (r²SCAN's at metals) were off on average by 0.32 eV (28.4%) in 55 shifts of atoms at interfaces or defects (with the right sign in 50 of the 51 of 0.3 eV or more), 0.33 eV (12.1%) in 16 shifts between layers (with the right sign in 16 of the 16 of 0.3 eV or more) and 0.42 eV (42% of a typical shift of 1 eV) in 38 lines counted from another element's or from a metal's Fermi level. Our marks are 25% with nine right signs in ten for each of the first two groups, and 0.5 eV for the third. By those, the first misses. Without GeO₂'s values, whose miss led us to change Ge's PAW file, the first group was 0.29 eV (26.6%) off, and the first misses. 49 more measured values have no calculated one. A measured peak's assignment to a bonding is itself often inferred, and some were measured on another shell, as Ga's and Ge's 3d. Of the shifts in the first two groups, Si's 36 were 0.20 eV (10.8%) off. As a test of the frozen core, HSE06's shifts between gas molecules were set against all-electron ΔSCF in PySCF: Si 2p was, on average over 5 shifts, 0.26 eV (12%) too large. Each value is one atom's, in one small model, and atoms of one bonding differ by a few tenths of an eV in a glass. The core is frozen but for the hole."}], "members": [{"member": "0%: a dangling bond on Si, backed by three O, with OH (built at H127), 4.5 Å into the amorphous SiO₂ from interface 2: Si126, bonded to the added O, with bonds to four O", "HSE06": 0.26, "r²SCAN": 0.26, "PBEsol": 0.22}, {"member": "25%: a dangling bond on Si, backed by three O, with OH (built at H127), 4.5 Å into the amorphous SiO₂ from interface 2: Si126, bonded to the added O, with bonds to four O", "HSE06": 0.26, "r²SCAN": 0.26, "PBEsol": 0.22}], "agreement": {"margin": 0.1, "all methods": {"on_each_member's_sign": {"agree": 2, "disagree": 0}, "on_each_pair's_order": {"agree": 0, "disagree": 0, "too_close_to_tell": 1}}, "r²SCAN against HSE06": {"on_each_member's_sign": {"agree": 2, "disagree": 0}, "on_each_pair's_order": {"agree": 0, "disagree": 0, "too_close_to_tell": 1}, "mean_difference": 0.0, "mean_absolute_difference_as_percent_of_the_mean_size": 0.0, "mean_absolute_difference_in_changes_between_members_as_percent_of_their_mean_size": null}, "PBEsol against HSE06": {"on_each_member's_sign": {"agree": 2, "disagree": 0}, "on_each_pair's_order": {"agree": 0, "disagree": 0, "too_close_to_tell": 1}, "mean_difference": -0.04, "mean_absolute_difference_as_percent_of_the_mean_size": 15.4, "mean_absolute_difference_in_changes_between_members_as_percent_of_their_mean_size": null}}}]}